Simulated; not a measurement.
{"formula": "MgRh2Si2", "space_group": "I4/mmm", "property": "plasma frequency and Fermi velocity", "method": {"name": "r²SCAN", "program": "The DFT code and BoltzTraP2 26.3.1", "known_error": "In our tests on 28 metals, its plasma frequencies missed the measured ones by 13% in the median and were mostly too high, most of all in the magnets Fe and FeSn, at 1.7 and 2.6 times the measured."}, "notes": ["BoltzTraP2 interpolated the bands from 264 irreducible k-points. The sums over the Fermi surface are at 300 K, without spin–orbit coupling. The plasma frequency is Drude's, unscreened. All electrons are taken to have one mean free path λ, which isn't calculated. Correlations that make electrons heavier are left out."], "values": {"plasma_frequency_eV": 5.02, "rms_fermi_velocity_1e5_m_per_s": 6.64, "resistivity_times_mean_free_path_1e-16_ohm_m2": 13.2, "lowest_plasma_frequency_eV": 4.59, "highest_plasma_frequency_eV": 5.79, "resistivity_times_mean_free_path_along_best_axis_1e-16_ohm_m2": 10.1, "resistivity_times_mean_free_path_along_worst_axis_1e-16_ohm_m2": 15.6}, "structure": {"cell": {"a": 4.02, "c": 9.619}, "sites": [["Mg", "2a", 0, 0, 0], ["Rh", "4d", 0, 0.5, 0.25], ["Si", "4e", 0, 0, 0.3781]], "relaxed_in": "r²SCAN", "starting_structure": "a calculated one from the Alexandria database"}, "ground_state": {"method": "r²SCAN", "program": "dft", "energy_above_hull_meV_per_atom": 33, "magnetic_order": "none"}, "notes_on_the_results": {"notes": ["The plasma frequency is 4.59 eV in the ab plane and 5.79 along c, with a root mean square of 5.02. On their own k-mesh, these sums have 0.34 states per eV and atom at the Fermi level.", "The resistivity times λ is 15.6 × 10⁻¹⁶ Ω m² in the ab plane and 10.1 along c, with a harmonic mean of 13.2."]}, "run_times": {"this_property": ["r²SCAN single point with band energies, 3 runs (5 atoms, 576 k-points): from 11 s (bands at 100 k-points) to 14 s (bands at 320 k-points) on 4 vCPUs (AMD EPYC), summing to 36 s.", "BoltzTraP2, band interpolation and Boltzmann transport, 2 runs (5 atoms): 6 s (3 bands, 264 irreducible k-points) and 8 s (4 bands, 100 irreducible k-points) on 4 vCPUs (AMD EPYC).", "Together these used 3.3 vCPU-minutes."]}}